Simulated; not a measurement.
{"formula": "Sr2AlGe", "space_group": "Amm2", "property": "relaxed structure and formation energy", "method": {"name": "r²SCAN", "program": "dft", "known_error": "On alloys and other crystals with few anions or none in our tests, it missed measured formation enthalpies by 0.05 eV per atom and volumes by 1.5% on average. Its competing phases and elements may have used any of our builds. Put on one zero, their energies agreed within 0.13 meV per atom in nine of ten, but about one magnetic run in fifty ended in another state."}, "notes": ["A learned potential took the relaxation's first steps, and DFT finished it. No distortion of lower symmetry was looked for, except any that an order of spins or orbitals brings, so the crystal may be unstable against one.", "The hull is built from a list of measured and predicted phases of these elements, in the same method. Most of those were relaxed by a learned potential and then loosely by DFT, which in a few left the potential's cell as it was.", "The states at the Fermi level are averaged over about 0.1 eV.", "A label such as Sr1 counts that element's sites, in the structure's order.", "The formation energy is relative to fcc Sr (ferromagnetic in r²SCAN, unlike the real metal; the moments lower that metal by about 8 meV per Sr atom), fcc Al and diamond Ge."], "structure": {"cell": {"a": 4.305, "b": 4.797, "c": 11.97}, "sites": [["Sr", "2a", 0, 0, 0], ["Sr", "2b", 0.5, 0, 0.282], ["Al", "2a", 0, 0, 0.6979], ["Ge", "2b", 0.5, 0, 0.5722]], "relaxed_in": "r²SCAN", "before_relaxation": {"source": "a guess, made by putting other elements into a known structure and scaling its cell", "space_group": "Amm2", "cell": {"a": 4.411, "b": 4.772, "c": 11.861}, "sites": [["Sr", "2a", 0, 0, 0], ["Sr", "2b", 0.5, 0, 0.2818], ["Al", "2a", 0, 0, 0.7054], ["Ge", "2b", 0.5, 0, 0.5676]]}}, "values": {"formation_energy_eV_per_atom": -0.531, "energy_above_hull_meV_per_atom": 32, "cohesive_energy_eV_per_atom": 3.3, "band_gap_eV": 0.0, "states_at_fermi_level_per_eV_per_atom": 0.36, "unenhanced_sommerfeld_coefficient_mJ_per_K2_per_mol_of_atoms": 0.84, "density_g_per_cm3": 3.69, "volume_Å3_per_atom": 30.9, "magnetic_order": "none", "dimensions_of_bonding": 3, "is_polar": true, "nearest_neighbours_Å": {"Al–Ge": 2.63, "Sr–Ge": 3.34, "Sr–Al": 3.37}, "neighbours": {"Sr1": "4 Ge at 3.34 Å, 3 Al (2 at 3.37 and 1 at 3.62 Å) and 6 Sr (2 at 4.00 and 4 at 4.15 Å)", "Sr2": "4 Al at 3.38 Å, 3 Ge at 3.47 Å and 6 Sr (2 at 4.00 and 4 at 4.15 Å)", "Al": "2 Ge at 2.63 Å (110° apart) and 7 Sr (2 at 3.37, 4 at 3.38 and 1 at 3.62 Å)", "Ge": "2 Al at 2.63 Å (110° apart) and 7 Sr (4 at 3.34 and 3 at 3.47 Å)"}, "lowest_mixture_of_other_formulas": [{"formula": "Sr3Al2Ge2", "space_group": "Immm", "share_of_atoms": 0.438, "formation_energy_eV_per_atom": -0.602, "structure_is_from": "the Materials Project"}, {"formula": "Sr2Ge", "space_group": "Pnma", "share_of_atoms": 0.375, "formation_energy_eV_per_atom": -0.649, "structure_is_from": "the Materials Project"}, {"formula": "SrAl2", "space_group": "Imma", "share_of_atoms": 0.188, "formation_energy_eV_per_atom": -0.3, "structure_is_from": "the Materials Project"}], "energy_above_that_mixture_meV_per_atom": 32}, "notes_on_the_results": {"notes": ["Another structure of this formula, one from Alexandria in space group P2_1/m, lies 13 meV per atom above the crystal.", "No moments survive from a start with parallel spins."]}, "run_times": {"relaxation_and_ground_state": ["The learned potential PET-MAD, first guess at the structure, which DFT may not use (4 atoms): 13 s on 4 vCPUs (Intel Xeon).", "r²SCAN single point, 3 runs (4 atoms): from 19 s (80 k-points, spin-polarised) to 41 s (256 k-points, spin-polarised, light settings) on 4 vCPUs (Intel Xeon), summing to 83 s.", "r²SCAN relaxation (4 atoms, 336 k-points, 5 steps): 27 s on 4 vCPUs (Intel Xeon).", "r²SCAN relaxation (4 atoms, 1,760 k-points, 5 steps): 52 s on 16 vCPUs (Intel Xeon).", "r²SCAN single point with band energies (4 atoms, 420 k-points, bands at 268 k-points): 55 s on 4 vCPUs (Intel Xeon).", "Together these used 26 vCPU-minutes."]}}